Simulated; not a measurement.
{"formula": "C2HO2Cl3", "space_group": "P2_1/c", "property": "refractive index and optical absorption", "method": {"name": "r²SCAN+rVV10 by independent particles, moved to HSE06's gap, without excitons, local fields, phonons or spin–orbit coupling", "program": "dft", "known_error": "In our tests on three crystals of molecules or rare-gas atoms the refractive index was 6 to 9% too high, partly because their relaxed cells are denser than the measured ones."}, "notes": ["Local fields, which are strong in a molecule or a molecular ion, would lower the index most along its bonds, and can halve the birefringence, though they hardly changed a carbonate's.", "The onsets rest on HSE06's gap, which is too narrow in such crystals, and leave out excitons, which lower a real edge and so take back much of that error, or reverse it. In our two tests, that gap lay 0.3 and 0.4 eV above the measured edge of absorption.", "The remaining notes are on the crystal's structure and ground state.", "In a crystal of molecules, the gap in r²SCAN+rVV10 was typically 35 to 45% narrower than by G₀W₀ in our tests."], "values": {"refractive_index_at_long_wavelengths": 1.65, "electronic_permittivity": 2.73, "refractive_index_at_589_nm": 1.67, "refractive_index_at_589_nm_by_polarisation": {"along b": 1.63, "at 7° from c": 1.64, "nearly perpendicular to the bc plane": 1.75}, "birefringence_at_long_wavelengths": 0.11, "birefringence_at_589_nm": 0.116, "abbe_number": 49, "onset_of_direct_absorption_at_1_per_μm_eV": 6.12, "onset_above_band_gap_eV": 0.05, "onset_of_direct_absorption_at_10_per_μm_eV": 6.34, "direct_absorption_at_589_nm_per_μm": 0, "efficiency_of_an_ideal_solar_cell_0.5_μm_thick_by_direct_absorption_percent": 0.0}, "structure": {"cell": {"a": 6.053, "b": 9.479, "c": 10.905, "beta": 119.02}, "sites": [["C", "4e", 0.0559, 0.1364, 0.3963], ["C", "4e", 0.1012, 0.2411, 0.8174], ["H", "4e", 0.2204, 0.0263, 0.562], ["O", "4e", 0.1547, 0.587, 0.1458], ["O", "4e", 0.2603, 0.0999, 0.5084], ["Cl", "4e", 0.1532, 0.0887, 0.924], ["Cl", "4e", 0.1669, 0.7156, 0.848], ["Cl", "4e", 0.3694, 0.2224, 0.2983]], "relaxed_in": "r²SCAN+rVV10", "starting_structure": "a measured one from the Crystallography Open Database"}, "ground_state": {"method": "r²SCAN+rVV10", "program": "dft", "energy_above_hull_meV_per_atom": 101, "magnetic_order": "none"}, "notes_on_the_results": {"notes": ["Every transition is moved up by 1.19 eV, which makes the least direct gap 6.10 eV, as in HSE06. The band gap in HSE06 is 6.07 eV, and without phonons nothing is absorbed between the two.", "The transition across r²SCAN+rVV10's least direct gap, at Γ, is forbidden or nearly so: its Kane energy 2|p|²/m is under 0.01 eV. The first transition at that point whose mean Kane energy is 1 eV or more lies 0.74 eV higher.", "The polarisations' onsets lie close together: their spread, from where one reaches 1 per μm to where all do, is 0.08 eV.", "Up to 13 eV, the mean ε₂, smoothed by 0.1 eV, has peaks of 3.2 at 8.1 eV, 2.7 at 11.0 eV, 3.3 at 11.8 eV and 5.0 at 12.6 eV."]}, "run_times": {"this_property": ["HSE06 single point with band energies (32 atoms, 12 k-points, bands at 7 k-points): 37 s on 16 vCPUs (Intel Xeon).", "r²SCAN+rVV10 single point with independent-particle optics (32 atoms, 45 k-points, 194 bands, k·p interpolation between the k-points): 43 s on 16 vCPUs (Intel Xeon).", "r²SCAN+rVV10 single point with independent-particle optics (32 atoms, 45 k-points, 1 k-point for the optics, 67 empty bands): 21 s on 16 vCPUs (Intel Xeon).", "Together these used 27 vCPU-minutes."]}}